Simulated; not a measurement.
{"formula": "Rb2CaMnBr6", "space_group": "R-3", "property": "altermagnetism and spin splitting", "method": {"name": "r²SCAN+U+rVV10 (U = 1.7 eV on Mn)", "program": "dft", "known_error": "Its classing of a given order agreed with a second analysis for all 137 antiferromagnets in our tests, so it is as sure as the calculated order and structure."}, "notes": ["In the calculated order, spins are opposed in all of the Mn–Mn pairs at 7.63 Å and in none at 7.77 Å. The real crystal's pattern can be another.", "The remaining notes are on the crystal's structure and ground state.", "In our tests on five chlorides and bromides, the gap in r²SCAN with a U was up to 1.5 eV too narrow.", "r²SCAN+U+rVV10 can choose the wrong magnetic order, or give one to a crystal that really has none."], "structure": {"cell": {"a": 7.773, "c": 18.52}, "sites": [["Rb", "6c", 0, 0, 0.252], ["Ca", "3a", 0, 0, 0], ["Mn", "3b", 0, 0, 0.5], ["Br", "18f", 0.0118, 0.4481, 0.2482]], "relaxed_in": "r²SCAN+U+rVV10 (U = 1.7 eV on Mn)", "starting_structure": "a calculated one from the Alexandria database"}, "values": {"is_altermagnet": false, "largest_spin_moment_within_a_sphere_μB": 4.55}, "ground_state": {"method": "r²SCAN+U+rVV10", "program": "dft", "energy_above_hull_meV_per_atom": 21, "magnetic_order": "antiferromagnetic"}, "notes_on_the_results": {"notes": ["It isn't an altermagnet, since a translation takes one spin's atoms to the other's, which makes the two spins' bands the same at every k-point. None of the orders that were searched is one.", "The remaining notes are on the crystal's structure and ground state.", "The spins lie 7.6 Å or more apart and hardly couple, so they would be paramagnetic at all but the lowest temperatures."]}}